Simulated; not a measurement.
{"formula": "Ca4RuO6", "space_group": "R-3c", "property": "vacancy", "of": {"defect": "Ru vacancy", "charge": 0}, "method": {"name": "r²SCAN supercell, relaxed in a fixed cell", "program": "dft", "known_error": "In 25 pure metals the vacancy's energy was 0.3 eV from the measured one on average and up to 1.1 eV off, and five vacancies other than O's in compounds with a gap were 0.2 to 1.1 eV too low; no alloy or metallic compound was checked, and of magnetic compounds only two oxides, whose O vacancies were 0.3 and 0.9 eV too high."}, "notes": ["Only the neutral defect was calculated, though in a crystal with a gap a charged one may cost less.", "The remaining notes are on the crystal's structure and ground state.", "r²SCAN can choose the wrong magnetic order, or give one to a crystal that really has none."], "caution": "The crystal's structure or ground state is in some doubt; see the notes after the results.", "structure": {"cell": {"a": 9.36, "c": 11.047}, "sites": [["Ca", "6a", 0, 0, 0.25], ["Ca", "18e", 0.359, 0, 0.25], ["Ru", "6b", 0, 0, 0], ["O", "36f", 0.0331, 0.1914, 0.397]], "relaxed_in": "r²SCAN", "starting_structure": "a calculated one from the Alexandria database"}, "values": {"formation_energy_with_its_atom_put_in_its_element_eV": null, "element_as": null, "change_of_net_moment_muB": null}, "ground_state": {"method": "r²SCAN", "program": "dft", "energy_above_hull_meV_per_atom": 15, "magnetic_order": "antiferromagnetic"}, "notes_on_the_results": {"notes": ["Its energy isn't settled. It changes the moments of atoms over 5.4 Å away by up to 0.4 μB, so the supercell has left the crystal's magnetic state. In a supercell of 88 atoms that repeats every 11.0 Å, the calculation gave 2.95 eV for the vacancy, against hcp Ru (space group P6_3/mmc). The cell's net moment changed by 6.00 μB. A lone vacancy's energy in this crystal may be very different, so nothing here counts as a value. A learned potential (PET-OMat) gave DFT its first guess. Five further starting structures for DFT had a new bond or two between the vacancy's anions, or one anion moved into the empty site. Those gave no clearly lower form.", "The remaining notes are on the crystal's structure and ground state.", "Without a U, the gap in r²SCAN of a compound with moments on an open d shell can be several times too narrow.", "The ground state leaves out spin–orbit coupling, which is strong on Ru, and can change or remove the moments, and with them the order and any gap."]}, "run_times": {"this_property": ["The learned potential PET-OMat, relaxations of a supercell with a vacancy (87 atoms, 1 defect position): 45 s on 16 vCPUs (Intel Xeon).", "r²SCAN relaxation in a fixed cell, 8 runs (2×2×2 k-mesh, spin-polarised): from 50 s (88 atoms, 5 steps) to 5.1 min (87 atoms, 21 steps) on 16 vCPUs (AMD EPYC), summing to 20 min.", "r²SCAN single point, 5 runs (spin-polarised): from 11 s (22 atoms, 128 k-points) to 69 s (87 atoms, 2×2×2 k-mesh) on 16 vCPUs (AMD EPYC), summing to 3.8 min.", "r²SCAN single point (22 atoms, 32 k-points, spin-polarised): 13 s on 4 vCPUs (Intel Xeon 6975P-C).", "Together these used 6.7 vCPU-hours.", "Its runs, timed or not, include those on the perfect crystal, but not any shared ones behind its element's energy."]}}